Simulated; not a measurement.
{"formula": "MgSiAsP", "space_group": "I2_12_12_1", "property": "large polarons", "method": {"name": "r²SCAN, by Fröhlich's model and Feynman's solution of it, from the band masses, the Born charges and the vibrations at Γ", "program": "dft", "known_error": "In our tests on six simple semiconductors and halides, the electrons' coupling lay within 20% of the value that follows from measurements in five (listed by Devreese, arXiv:cond-mat/0004497) and was half of it in CuCl (whose measured phonon we took from memory), and holes, edges of d or f bands and compounds of Pb, Bi or Po weren't tested."}, "notes": ["Spin–orbit coupling is left out. Where an edge is made of the levels of As, other than s levels, it can change that carrier's mass severalfold, and the other values change with the mass.", "Masses are in electron masses, at the polar phonons' energy from each band edge, and α is the Fröhlich coupling. The model leaves out short-range forces, which can trap a carrier whatever its α.", "The remaining notes are on the crystal's structure and ground state.", "The gap in r²SCAN is typically 20 to 30% too narrow, by our tests."], "structure": {"cell": {"a": 5.78, "b": 5.853, "c": 10.44}, "sites": [["Mg", "4c", 0, 0.25, 0.1172], ["Si", "4c", 0, 0.25, 0.621], ["As", "4a", 0.2838, 0, 0.25], ["P", "4b", 0.25, 0.5452, 0]], "relaxed_in": "r²SCAN", "starting_structure": "a calculated one, made by putting other elements into a structure from the Materials Project or the Crystallography Open Database and relaxing it with the learned potential PET-OMat"}, "values": {"electron_frohlich_coupling": 0.262, "electron_polaron_binding_meV": 13, "electron_polaron_mass_m_e": 0.37, "hole_frohlich_coupling": 0.28, "hole_polaron_binding_meV": 14, "hole_polaron_mass_m_e": 0.46, "mean_longitudinal_polar_phonon_meV": 50}, "ground_state": {"method": "r²SCAN", "program": "dft", "energy_above_hull_meV_per_atom": 5, "magnetic_order": "none"}, "notes_on_the_results": {"notes": ["ε∞ is 8.19 and ε₀ is 10.5, and 1/ε∞ − 1/ε₀, as a mean over directions, is 0.0266. The longitudinal polar modes that screen most lie between 39 and 60 meV.", "Electrons, at Γ: the conductivity mass is 0.36, and α uses ⟨√m⟩² = 0.35. Summed over the polar modes, α is 0.26, and with a mean phonon of 50 meV the length √(ħ/2mω) is 14.8 Å. The polaron is bound by 13.1 meV, and its mass is 0.37.", "Holes, at Γ: the conductivity mass is 0.44, and α uses ⟨√m⟩² = 0.40. Summed over the polar modes, α is 0.28, and with a mean phonon of 50 meV the length √(ħ/2mω) is 13.8 Å. The polaron is bound by 14.0 meV, and its mass is 0.46.", "Each band within 0.12 eV of an edge is calculated out to 0.4 Å⁻¹ from it, and interpolated smoothly between the calculated directions. The conductivity mass is from the carriers' mean squared speed in those bands, by Boltzmann's weights. Their kT is set to two fifths of the phonons' energy, so that a parabolic band's current would be carried at that energy.", "For the coupling and the range of masses, a band is taken as a parabola in each direction, which understates α and the polaron's mass where it flattens further out. Where it doesn't reach the phonons' energy, the parabola is fitted where it comes nearest to that, and is rough. In the coupling, a split-off band counts by its Boltzmann factor at 300 K, or is left out if it's over 0.04 eV away and flat in some direction. A polaron's mass is the conductivity mass times the factor that Feynman's whole solution gives for the ellipsoid that best fits its band."]}, "run_times": {"this_property": ["r²SCAN DFPT Γ-point phonons, permittivity and Born charges with their ground state (8 atoms, 96 k-points, further k-points of its own for the field's response): 31 s on 16 vCPUs (AMD EPYC).", "r²SCAN single point with band energies, 2 runs (8 atoms, 72 k-points): 8 s (bands at 7 k-points) and 13 s (bands at 56 k-points) on 4 vCPUs (AMD EPYC).", "Together these used 9.7 vCPU-minutes."]}}